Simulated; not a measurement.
{"material": "amorphous Ge₆₈Ti₃₂ oxide", "nominal_atomic_percent": {"Ge": 22.67, "O": 66.67, "Ti": 10.67}, "how_its_cells_were_made": "The learned potential PET-MAD-S 1.6 cooled 6 melts of about 102 atoms (starting temperature 3300 to 4000 K) at 73 to 89 K/ps, with its pressure corrected to DFT's, to 45% of their starting temperature, and then to 300 K in a few ps. VASP, in r²SCAN+rVV10 without spin, then relaxed each glass's atoms and volume at 0 K. Springs kept the hot anions from pairing. So fast a quench leaves more disorder than a real glass has, and the composition may really crystallise or unmix.", "cell": "Number 1 of 6. One cell's values scatter about the glass's.", "atoms_in_the_cell": {"Ge": 23, "O": 68, "Ti": 11}, "structure": {"method": "A learned potential's quench, last relaxed in r²SCAN+rVV10 by our DFT code.", "cubic_cell_side_angstrom": 11.109, "positions_angstrom": {"Ge": [[5.51, 3.85, 7.64], [1.22, 8.51, 8.14], [5.47, 7.87, 10.7], [2.25, 0.96, 10.82], [5.67, 10.86, 7.72], [2.93, 3.83, 10.75], [8.3, 8.63, 0.51], [3.69, 9.85, 1.07], [1.85, 6.04, 1.79], [10.71, 10.19, 10.16], [10.98, 1.28, 1.3], [10.3, 0.86, 4.11], [9.83, 1.82, 9.27], [1.46, 6.16, 10.1], [0.62, 2.44, 6.72], [9.39, 6.1, 10.11], [7.11, 10.97, 4.85], [2.63, 0.06, 7.73], [3.31, 7.69, 4.6], [7.47, 4.94, 3.48], [7.8, 6.04, 7.42], [10.44, 9.13, 5.64], [6.7, 1.83, 9.69]], "O": [[7.42, 6.7, 3.7], [1.5, 1.99, 1.12], [2.36, 9.49, 7.29], [7.72, 8.82, 2.11], [10.79, 2.81, 8.17], [6.97, 8.73, 10.48], [2.29, 10.97, 9.42], [5.06, 9.68, 2.13], [8.71, 9.18, 5.76], [4.85, 7.43, 3.88], [1.79, 3.74, 6.62], [5.55, 7.1, 1.2], [4.25, 4.99, 10.67], [2.61, 2.38, 9.85], [4.04, 8.89, 10.75], [5.38, 2.83, 6.27], [9.35, 9.97, 0.1], [8.66, 0.35, 4.23], [4.01, 3.06, 3.92], [3.51, 5.68, 2.14], [6.01, 4.23, 2.74], [7.07, 2.24, 0.23], [2.16, 4.79, 9.11], [2.51, 0.8, 3.44], [1.5, 0.96, 6.82], [1.09, 6.24, 6.24], [3.64, 0.42, 0.63], [0.12, 10.56, 4.98], [2.72, 9.33, 4.64], [10.29, 0.15, 8.85], [0.64, 0.02, 0.14], [1.37, 3.54, 3.24], [2.23, 9.5, 1.96], [7.31, 3.94, 4.87], [7.14, 4.51, 7.76], [0.24, 5.74, 2.51], [6.48, 7.09, 6.67], [2.02, 6.82, 3.73], [9.21, 7.13, 0.4], [1.53, 4.74, 0.38], [3.5, 7.09, 6.25], [5.17, 9.17, 7.69], [6.96, 0.04, 6.6], [1.75, 7.19, 0.42], [8.79, 6.48, 6.06], [4.21, 0.58, 7.26], [10.13, 2.2, 2.66], [8.19, 2.06, 8.78], [8.34, 6.77, 8.88], [8.76, 4.43, 2.35], [2.17, 7.11, 8.61], [11.07, 0.02, 2.65], [10.38, 4.8, 4.65], [6.17, 0.19, 9.34], [10.76, 2.17, 5.24], [10.66, 7.92, 4.4], [6.6, 9.29, 4.47], [4.32, 5.13, 7.46], [9.15, 4.42, 10.5], [5.43, 2.88, 9.09], [10.86, 8.55, 7.21], [0.49, 8.81, 9.71], [9.96, 1.96, 11.06], [3.77, 3.25, 1.21], [6.11, 1.11, 4.13], [6.75, 5.01, 0.38], [5.22, 6.94, 9.25], [10.96, 6.17, 9.42]], "Ti": [[0.38, 6.33, 4.62], [4.96, 5.01, 1.26], [6.02, 8.32, 2.73], [5.73, 2.85, 4.5], [7.96, 3.83, 0.64], [1.72, 10.36, 3.5], [2.4, 5.32, 7.3], [4.84, 7.44, 7.56], [10.7, 4.04, 3.12], [2.79, 2.55, 2.73], [7.67, 7.76, 5.25]]}}, "density": {"method": "The volume that VASP's r²SCAN+rVV10 gave after the learned potential's quench.", "known_error": "It was 4% from the measured density (root mean square) in 45 oxide glasses and dense films.", "g_per_cm3": 3.98}, "thermal_conductivity": {"method": "Calculated by the harmonic theory of Allen and Feldman, in r²SCAN+rVV10 without spin, by our plane-wave PAW DFT code. That relaxed the cell's atoms again at its volume, to 0.003 eV/Å, and found its force constants by perturbation theory, at 500 eV and Γ. They were interpolated to 4×4×4 wavevectors, with the long-ranged forces of the Born charges. A mode's diffusivity sums its couplings to the others by the heat flux, and we gave that sum's delta function a Gaussian's standard deviation of 1.1 meV, which is four spacings of the lower half of the modes. The modes have Bose–Einstein statistics, and the structure is frozen at every temperature. Anharmonicity, the long free paths of sound waves, any electrons' heat and a film's interfaces are left out.", "known_error": "It usually reads low, and it failed its check on films. For about 55 bulk oxide glasses at room temperature, it gave a median 0.8 of the measured value, and 0.65 to 1.1 for eight in ten. About a quarter of those were measured as diffusivities, which we multiplied by our own heat capacities. For 19 oxide and nitride films the median was 0.8 too, but that range was 0.5 to 1.6, and it predicted the changes between one laboratory's films no better than assuming none. In–Zn and In–Ga–Zn oxides read 0.45 to 0.75, and no oxide of Hf or Zr could be checked. Other temperatures are nearly unchecked, and the cold values can be much lower still, as Si₃N₄'s was at 100 K.", "at_300_k_w_per_m_k": 0.775, "along_x_y_and_z_at_300_k_w_per_m_k": [0.78, 0.792, 0.754], "by_temperature_w_per_m_k": {"100 K": 0.435, "150 K": 0.571, "200 K": 0.662, "250 K": 0.727, "300 K": 0.775, "400 K": 0.84, "500 K": 0.878, "600 K": 0.902}}, "dielectric_response": {"method": "Perturbation theory in r²SCAN+rVV10 by our DFT code, on a shifted 2×2×2 mesh, with the ions' part from the harmonic modes at Γ. One soft mode can dominate that part in a cell.", "known_error": "These weren't themselves checked against measurements. In 356 oxide cells both constants were a median 2% above those of a method in VASP, whose static constant erred by about 25% against measured oxides. That one was 1.6 to 1.8 times too high for five of nine films with much La or Zr, and only 0.4 to 0.6 of the four highest measured constants, those of Nb₂O₅, SrTa₂O₆, LaLuO₃ and a bismuth borate.", "electronic_dielectric_constant": 3.5, "static_dielectric_constant": 10.9, "mean_born_charges_e": {"Ge": 3.62, "O": -1.96, "Ti": 4.54}}, "run_times": ["r²SCAN+rVV10 relaxation, perturbation theory with a field and Allen–Feldman sums in our DFT code (102 atoms): 586 s on 16 vCPUs (AMD EPYC)."]}